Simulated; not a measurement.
{"formula": "Zr2S", "space_group": "Pnma", "property": "relaxed structure and formation energy", "method": {"name": "r²SCAN", "program": "dft", "known_error": "On compounds other than oxides and halides in our tests, it missed measured formation enthalpies by 0.06 eV per atom and volumes by 1.6% on average. Its competing phases and elements may have used any of our builds. Put on one zero, their energies agreed within 0.13 meV per atom in nine of ten, but about one magnetic run in fifty ended in another state."}, "notes": ["A learned potential took the relaxation's first steps, and DFT finished it. No distortion of lower symmetry was looked for, except any that an order of spins or orbitals brings, so the crystal may be unstable against one.", "The hull is built from a list of measured and predicted phases of these elements, in the same method. Most of those were relaxed by a learned potential and then loosely by DFT, which in a few left the potential's cell as it was.", "In our tests the cohesive energies of 22 transition metals missed by 0.4 eV per atom on average, and a compound carries its elements' errors in proportion.", "The states at the Fermi level are averaged over about 0.1 eV.", "A label such as Zr1 counts that element's sites, in the structure's order.", "The formation energy is relative to ω-Zr (lower in r²SCAN than its usual form) and orthorhombic S₈."], "values": {"formation_energy_eV_per_atom": -1.216, "energy_above_hull_meV_per_atom": 34, "cohesive_energy_eV_per_atom": 5.99, "band_gap_eV": 0.0, "states_at_fermi_level_per_eV_per_atom": 0.59, "unenhanced_sommerfeld_coefficient_mJ_per_K2_per_mol_of_atoms": 1.38, "density_g_per_cm3": 6.38, "volume_Å3_per_atom": 18.6, "magnetic_order": "none", "dimensions_of_bonding": 3, "is_polar": false, "nearest_neighbours_Å": {"Zr–S": 2.58}, "neighbours": {"Zr1": "2 S at 2.67 and 2.77 Å and 12 Zr at 2.99 to 3.79 Å", "Zr2": "3 S (2 at 2.65 and 1 at 2.77 Å) and 11 Zr at 2.99 to 3.58 Å", "Zr3": "5 S (1 at 2.58, 2 at 2.66 and 2 at 2.70 Å) and 10 Zr at 3.16 to 3.63 Å", "Zr4": "5 S at 2.61 to 3.19 Å and 10 Zr at 3.04 to 3.65 Å", "Zr5": "4 S (2 at 2.66 and 2 at 2.70 Å) and 12 Zr at 3.17 to 3.79 Å", "Zr6": "5 S (2 at 2.70, 2 at 2.72 and 1 at 2.86 Å) and 11 Zr at 3.18 to 3.68 Å", "S1": "7 Zr at 2.58 to 2.72 Å", "S2": "8 Zr at 2.70 to 2.88 Å", "S3": "9 Zr at 2.65 to 3.19 Å"}, "lowest_mixture_of_other_formulas": [{"formula": "Zr9S2", "space_group": "I4_1/amd", "share_of_atoms": 0.524, "formation_energy_eV_per_atom": -0.687, "structure_is_from": "the Materials Project"}, {"formula": "ZrS", "space_group": "P-6m2", "share_of_atoms": 0.476, "formation_energy_eV_per_atom": -1.859, "structure_is_by_analogy": true}], "energy_above_that_mixture_meV_per_atom": 30}, "structure": {"cell": {"a": 18.805, "b": 3.575, "c": 9.962}, "sites": [["Zr", "4c", 0.0139, 0.25, 0.1203], ["Zr", "4c", 0.1117, 0.25, 0.8413], ["Zr", "4c", 0.1569, 0.25, 0.5361], ["Zr", "4c", 0.265, 0.25, 0.2606], ["Zr", "4c", 0.3469, 0.25, 0.5925], ["Zr", "4c", 0.4689, 0.25, 0.882], ["S", "4c", 0.1266, 0.25, 0.2833], ["S", "4c", 0.2406, 0.25, 0.9754], ["S", "4c", 0.4255, 0.25, 0.1576]], "relaxed_in": "r²SCAN", "before_relaxation": {"source": "a guess, made by putting other elements into another crystal's structure, and relaxing or resizing it with learned potentials", "space_group": "Pnma", "cell": {"a": 19.244, "b": 3.548, "c": 9.887}, "sites": [["Zr", "4c", 0.013, 0.25, 0.1184], ["Zr", "4c", 0.1133, 0.25, 0.8375], ["Zr", "4c", 0.1587, 0.25, 0.5398], ["Zr", "4c", 0.2588, 0.25, 0.2685], ["Zr", "4c", 0.349, 0.25, 0.5925], ["Zr", "4c", 0.4674, 0.25, 0.8822], ["S", "4c", 0.1238, 0.25, 0.2873], ["S", "4c", 0.2406, 0.25, 0.9805], ["S", "4c", 0.4302, 0.25, 0.1528]]}}, "notes_on_the_results": {"notes": ["Through its 2 to 5 S, each Zr shares a face with 0 to 1 Zr, edges with 2 to 11 Zr, and corners with 10 to 18 Zr (Zr–S–Zr 67 to 146°).", "The crystal lies 34 meV per atom above another structure of this formula, one from the Materials Project in space group Pnnm. That structure has a formation energy of −1.250 eV per atom and 18.7 Å³ per atom, and is listed with 36 atoms in its primitive cell. On its own mesh of k-points, that structure's gap is zero in r²SCAN. The Materials Project or the COD lists a sample in that space group.", "The relaxed crystal is itself among the listed phases, one built by analogy with a form of Zr₂Te.", "No lower state came from starting with parallel or opposed spins."]}, "run_times": {"relaxation_and_ground_state": ["The learned potential PET-MAD, first guess at the structure, which DFT may not use (36 atoms): 10 s on 4 vCPUs (Intel Xeon).", "r²SCAN single point, 13 runs: from 14 s (36 atoms, 48 k-points, light settings) to 76 s (72 atoms, 24 k-points, spin-polarised, light settings) on 16 vCPUs (Intel Xeon), summing to 8.4 min.", "r²SCAN relaxation (36 atoms, 72 k-points, 7 steps): 43 s on 16 vCPUs (Intel Xeon).", "r²SCAN single point with band energies (36 atoms, 84 k-points, bands at 100 k-points): 66 s on 16 vCPUs (Intel Xeon).", "Together these used 2.7 vCPU-hours."]}}